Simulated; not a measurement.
{"formula": "Li2ZnSnSe4", "space_group": "Pc", "property": "the gap's shift by zero-point motion and by warming, and its slope", "method": {"name": "the gap with temperature, starting from the crystal as relaxed in r²SCAN", "program": "VASP 6.6.1; our DFT code; the learned potential PET-OMAD; the learned potential PET-MAD", "settings": {"functional": "r2SCAN"}, "run_in": "r²SCAN", "by_quantity": ["band gap: r²SCAN's gap plus its shift to 300 K, by r²SCAN's harmonic phonons, and in part a learned potential's expansion of a structure that it relaxed and DFT didn't", "slope of the gap with temperature, zero-point shift of the gap: r²SCAN's harmonic phonons, and in part a learned potential's expansion of a structure that it relaxed and DFT didn't"], "in_general": "Second-order perturbation theory (Allen, Heine and Cardona, non-adiabatic) shifts the ground state's band edges by PBEsol's or r²SCAN's harmonic phonons, corrected for long polar waves. Thermal expansion comes from a learned potential, which relaxes the crystal itself, and its effect from the ground state's method. Anharmonicity, spin–orbit coupling and excitons are omitted. PBE's zero-point shifts mostly lie within 25% of measured ones (Miglio and others, 2020), and slopes are usually too gentle. A run that names no functional takes r²SCAN where the tool allows that for the crystal, and otherwise PBEsol. In our tests on 15 crystals, r²SCAN's zero-point shifts were 40% over measured ones at the median. PBEsol's shifts are ABINIT's or Quantum ESPRESSO 7.5's, with our own pseudopotentials. r²SCAN's are VASP's, from displaced supercells. Our scripts join the sums and work out α, the expansion, supercells' force constants and, outside ABINIT, the longest waves."}, "caution": "Some of these results are doubtful; see the notes after them.", "values": {"zero-point_shift_of_the_gap_with_r²SCAN's_phonons_in_meV": -136, "shift_of_the_gap_at_300_K_from_the_static_crystal's_with_r²SCAN's_phonons_in_meV": -319, "change_of_the_gap_with_temperature_near_300_K_with_r²SCAN's_phonons_in_meV/K": -0.839, "change_of_the_gap_with_temperature_near_300_K_at_a_fixed_lattice_with_r²SCAN's_phonons_in_meV/K": -0.754, "zero-point_shift_of_the_gap_at_a_fixed_lattice_with_r²SCAN's_phonons_in_meV": -120, "shift_of_the_gap_at_300_K_at_a_fixed_lattice_with_r²SCAN's_phonons_in_meV": -287, "band_gap_at_300_K_with_r²SCAN's_phonons_in_eV": 1.75, "Fröhlich_coupling_α_of_the_more_strongly_coupled_carrier_with_r²SCAN's_phonons": 1.3}, "structure": {"cell": {"a": 6.732, "b": 7.068, "c": 10.738, "beta": 128.78}, "sites": [["Li", "2a", 0, 0.1598, 0], ["Li", "2a", 0.2534, 0.335, 0.755], ["Zn", "2a", 0.7475, 0.3249, 0.2509], ["Sn", "2a", 0.4995, 0.1729, 0.5028], ["Se", "2a", 0.1166, 0.1822, 0.4982], ["Se", "2a", 0.382, 0.3277, 0.2515], ["Se", "2a", 0.6275, 0.1673, 0.0086], ["Se", "2a", 0.8689, 0.3455, 0.7507]], "relaxed_in": "r²SCAN", "starting_structure": "a measured one from the Crystallography Open Database"}, "notes_on_the_results": {"notes": ["The gap with temperature, by the non-adiabatic theory of Allen, Heine and Cardona in VASP, with r²SCAN's electrons and harmonic phonons in the ground state's own cell. Between the ground state's band edges this calculation has a gap of 2.07 eV.", "At a fixed lattice, zero-point motion moves the valence edge (at Γ) by +57 meV and the conduction edge (at Γ) by −64, and so the gap by −120. At 300 K these are +123, −164 and −287 meV.", "For comparison, the long-range field of polar phonons alone would bind a hole by 41 meV (α = 1.3, with ⟨√m⟩² = 0.98 electron masses), and an electron by 23 meV (α = 0.72, with ⟨√m⟩² = 0.32 electron masses). That is Fröhlich's αħω, with ε∞ = 5.4, ε₀ = 8.0 and a mean polar phonon of 32 meV. The Born charges and ε∞ are by perturbation theory in our DFT code, with r²SCAN.", "The phonons' mean energy is 23 meV. The atoms' root mean square displacements along one axis at 0 and 300 K are, in pm: Li 9.4 and 15.7; Zn 5.1 and 12.7; Se 4.7 and 12.0; Sn 4.0 and 10.9.", "The thermal expansion is by the quasi-harmonic approximation to first order, in the learned potential PET-OMAD, on a structure that the potential relaxed and DFT didn't. Put on the ground state's own cell, it changes the volume by +1.01% at 0 K and +1.76% at 300 K, by which temperature it has changed a by +0.58%, b by +0.18% and c by +0.80%. In r²SCAN that moves the gap by −16 and −32 meV, with a slope of −0.085 meV/K near 300 K. A second learned potential, PET-MAD, gives its own expansion, likewise of a structure that it relaxed, by which the gap in r²SCAN moves by −14 and −24 meV, with a slope of −0.060 meV/K. Such potentials' expansions are typically 10 to 20% off measurement, and they often err on which axis expands more.", "In all, the gap lies −136 meV from the static crystal's at 0 K, and −319 meV at 300 K. Near 300 K it changes by −0.839 meV/K: −0.754 by vibrations and −0.085 by expansion. With r²SCAN's static gap of 2.07 eV, that leaves 1.75 eV at 300 K.", "The phonons were calculated in one supercell, of 64 atoms and with one wave vector for its electrons, and interpolated to a mesh of 12×10×8, with a correction for longer polar waves. Halving that mesh moves the shifts at 0 and 300 K by 18 and 5 meV, and the slope by 0.06 meV/K. The sum's broadening, of 20 meV, makes the polar phonons' part of the slope a tenth or two too steep. The interpolation has the atoms' dipoles but not their quadrupoles, which overstates the piezoelectric coupling to sound, and can steepen the gap's fall by a few hundredths of a meV/K."], "on_the_method": {"caveats": ["A second learned potential, PET-MAD, gives its own expansion, likewise of a structure that it relaxed, by which the gap in r²SCAN moves by −14 and −24 meV, with a slope of −0.060 meV/K. Such potentials' expansions are typically 10 to 20% off measurement, and they often err on which axis expands more."]}}, "run_times": {"this_calculation": ["Our DFT code, r²SCAN single point (16 atoms, 36 k-points): 33 s on 4 vCPUs (Intel Xeon).", "Our DFT code, r²SCAN single point, 7 runs (16 atoms, 96 k-points): 10 to 17 s each on 16 vCPUs (AMD EPYC), summing to 85 s.", "Our DFT code, r²SCAN DFPT permittivity and Born charges with their ground state (16 atoms, 36 k-points, further k-points of its own for the field's response): 67 s on 16 vCPUs (AMD EPYC).", "The learned potential PET-OMAD, relaxation, and quasi-harmonic phonons in supercells (16-atom unit cell): 60 s on 16 vCPUs (Intel Xeon).", "Our DFT code, r²SCAN single point with band energies, 7 runs (16 atoms, bands at 38 k-points): from 9 s (36 k-points) to 17 s (24 k-points) on 16 vCPUs (AMD EPYC), summing to 89 s.", "Our DFT code, r²SCAN single point with band energies (16 atoms, 36 k-points, bands at 12 k-points): 73 s on 4 vCPUs (Intel Xeon).", "The learned potential PET-MAD, relaxation, and quasi-harmonic phonons in supercells (16-atom unit cell): 82 s on 16 vCPUs (Intel Xeon)."]}}